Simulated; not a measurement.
{"formula": "Gd6CoCl10", "space_group": "P-1", "property": "relaxed structure and formation energy", "method": {"name": "r²SCAN+rVV10", "program": "dft", "known_error": "On compounds with a large volume per atom in our tests, it missed measured formation enthalpies by 0.06 eV per atom and volumes by 1.7% on average. Its competing phases and elements may have used any of our builds. Put on one zero, their energies agreed within 0.13 meV per atom in nine of ten, but about one magnetic run in fifty ended in another state."}, "notes": ["A learned potential took the relaxation's first steps, and DFT finished it. No distortion of lower symmetry was looked for, except any that an order of spins or orbitals brings, so the crystal may be unstable against one.", "The hull is built from a list of measured and predicted phases of these elements, in the same method. Most of those were relaxed by a learned potential and then loosely by DFT, which in a few left the potential's cell as it was.", "In our tests the cohesive energies of 22 transition metals missed by 0.4 eV per atom on average, and a compound carries its elements' errors in proportion.", "A label such as Gd1 counts that element's sites, in the structure's order.", "Our list of phases has no other structure of this formula, so none was compared.", "Its gap is called direct or indirect in the zone of the magnetic cell, which is twice as large as the crystal's primitive cell and folds its bands.", "Without a U, the gap in r²SCAN+rVV10 of a compound with moments on an open d shell can be several times too narrow.", "r²SCAN+rVV10 can choose the wrong magnetic order, or give one to a crystal that really has none."], "values": {"formation_energy_eV_per_atom": -2.167, "energy_above_hull_meV_per_atom": 0, "cohesive_energy_eV_per_atom": 4.75, "band_gap_eV": 0.41, "gap_is_direct": false, "least_direct_gap_eV": 0.44, "density_g_per_cm3": 4.81, "volume_Å3_per_atom": 27.53, "magnetic_order": "antiferromagnetic", "kind_of_order_is_decided_in_this_method": true, "net_moment_μB_per_formula_unit": 0.0, "dimensions_of_bonding": 3, "is_polar": false, "nearest_neighbours_Å": {"Gd–Co": 2.52, "Gd–Cl": 2.67}, "neighbours": {"Gd1, Gd2 and Gd3": "1 Co at 2.52 to 2.67 Å and 5 Cl at 2.67 to 2.91 Å", "Co": "6 Gd (2 at 2.52, 2 at 2.64 and 2 at 2.67 Å) [octahedron]", "Cl1, Cl2 and Cl3": "3 Gd at 2.75 to 2.89 Å", "Cl4": "2 Gd at 2.67 and 2.71 Å (83° apart)", "Cl5": "4 Gd at 2.85 to 2.91 Å"}, "shortest_distances_of_other_pairs_Å": {"Gd–Gd": 3.58}, "lowest_mixture_of_other_formulas": [{"formula": "GdCl2", "space_group": "R3m", "share_of_atoms": 0.529, "formation_energy_eV_per_atom": -2.429, "structure_is_from": "Alexandria"}, {"formula": "Gd2Cl3", "space_group": "C2/m", "share_of_atoms": 0.294, "formation_energy_eV_per_atom": -2.192, "structure_is_from": "the Materials Project"}, {"formula": "GdCoCl", "space_group": "P-3m1", "share_of_atoms": 0.176, "formation_energy_eV_per_atom": -1.3, "structure_is_from": "Alexandria"}], "energy_above_that_mixture_meV_per_atom": -7}, "structure": {"cell": {"a": 7.076, "b": 8.819, "c": 8.661, "alpha": 110.09, "beta": 107.58, "gamma": 97.09}, "sites": [["Gd", "2i", 0.021, 0.9005, 0.6974], ["Gd", "2i", 0.1368, 0.7488, 0.0515], ["Gd", "2i", 0.3799, 0.1977, 0.1541], ["Co", "1a", 0, 0, 0], ["Cl", "2i", 0.0935, 0.8308, 0.3735], ["Cl", "2i", 0.1926, 0.6392, 0.7313], ["Cl", "2i", 0.2557, 0.4576, 0.0806], ["Cl", "2i", 0.3733, 0.2831, 0.4789], ["Cl", "2i", 0.4439, 0.0783, 0.8234]], "relaxed_in": "r²SCAN+rVV10", "before_relaxation": {"source": "a calculated one from the Materials Project", "space_group": "P-1", "cell": {"a": 7.156, "b": 8.746, "c": 8.901, "alpha": 109.91, "beta": 107.13, "gamma": 96.75}, "sites": [["Gd", "2i", 0.0223, 0.8916, 0.6875], ["Gd", "2i", 0.1296, 0.7607, 0.0496], ["Gd", "2i", 0.3735, 0.1979, 0.1484], ["Co", "1a", 0, 0, 0], ["Cl", "2i", 0.0931, 0.8355, 0.3705], ["Cl", "2i", 0.2014, 0.6414, 0.7406], ["Cl", "2i", 0.2478, 0.4609, 0.0818], ["Cl", "2i", 0.3657, 0.2847, 0.4668], ["Cl", "2i", 0.4497, 0.076, 0.8261]]}}, "notes_on_the_results": {"notes": ["Through its 5 Cl, Gd1 shares edges with 2 Gd, and corners with 6 Gd (Gd–Cl–Gd 81 to 179°). Through its 5 Cl, Gd2 shares edges with 2 Gd, and corners with 7 Gd (Gd–Cl–Gd 82 to 179°). Through its 5 Cl, Gd3 shares edges with 3 Gd, and corners with 5 Gd (Gd–Cl–Gd 81 to 173°). That count leaves out Co.", "Without a learned potential's first steps, DFT ends in a similar structure, which isn't clearly lower.", "The formation energy is relative to ferromagnetic hcp Gd, ferromagnetic fcc Co (lower in r²SCAN+rVV10 than its usual form) and Cl₂ molecules."]}, "run_times": {"relaxation_and_ground_state": ["The learned potential PET-OMat, first guess at the structure, which DFT may not use (17 atoms): 8 s on 4 vCPUs (Intel Xeon).", "r²SCAN+rVV10 single point, 26 runs (spin-polarised): from 45 s (17 atoms, 36 k-points, light settings) to 2.3 min (34 atoms, 24 k-points, light settings) on 16 vCPUs (AMD EPYC), summing to 35 min.", "r²SCAN+rVV10 relaxation, 6 runs (spin-polarised): from 25 s (17 atoms, 36 k-points, 2 steps) to 66 s (34 atoms, 24 k-points, 6 steps) on 16 vCPUs (AMD EPYC), summing to 4.4 min.", "r²SCAN+rVV10 single point, 95 runs (spin-polarised): from 14 s (17 atoms, 48 k-points, light settings) to 2.1 min (34 atoms, 60 k-points) on 16 vCPUs (AMD EPYC), summing to 46 min.", "r²SCAN+rVV10 single point with band energies, 3 runs (34 atoms, 60 k-points, spin-polarised): from 1.7 min (bands at 30 k-points) to 3.4 min (bands at 105 k-points) on 16 vCPUs (AMD EPYC), summing to 7.8 min.", "Together these used 25 vCPU-hours."]}}